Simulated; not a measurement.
{"formula": "BiGaRh2S6", "space_group": "P2_1/m", "property": "relaxed structure and formation energy", "method": {"name": "r²SCAN", "program": "dft", "known_error": "On compounds other than oxides and halides in our tests, it missed measured formation enthalpies by 0.06 eV per atom and volumes by 1.6% on average. Its competing phases and elements may have used any of our builds. Put on one zero, their energies agreed within 0.13 meV per atom in nine of ten, but about one magnetic run in fifty ended in another state."}, "notes": ["A learned potential took the relaxation's first steps, and DFT finished it. No distortion of lower symmetry was looked for, except any that an order of spins or orbitals brings, so the crystal may be unstable against one.", "The values with spin–orbit coupling rest on a further run, with no atom moved. All the others leave it out. In our tests on four compounds of Pb, formation energies lay 0.12 eV per atom below measured enthalpies on average without the coupling, and 0.03 below with it.", "The hull is built from a list of measured and predicted phases of these elements, in the same method. Most of those were relaxed by a learned potential and then loosely by DFT, which in a few left the potential's cell as it was.", "In our tests the cohesive energies of 22 transition metals missed by 0.4 eV per atom on average, and a compound carries its elements' errors in proportion.", "Without spin–orbit coupling, which lowers free atoms of Tl, Pb, Bi and Po, the cohesive energy is too high.", "A label such as Rh1 counts that element's sites, in the structure's order.", "Our list of phases has no other structure of this formula, so none was compared."], "caution": "Some of these results are doubtful; see the notes after them.", "values": {"formation_energy_eV_per_atom": -0.621, "energy_above_hull_meV_per_atom": 3, "cohesive_energy_eV_per_atom": 3.99, "band_gap_eV": 0.86, "gap_is_direct": false, "least_direct_gap_eV": 1.33, "density_g_per_cm3": 5.61, "volume_Å3_per_atom": 20.03, "magnetic_order": "none", "formation_energy_with_spin_orbit_eV_per_atom": -0.595, "band_gap_with_spin_orbit_eV": 0.82, "least_direct_gap_with_spin_orbit_eV": 1.19, "dimensions_of_bonding": 3, "is_polar": false, "nearest_neighbours_Å": {"Ga–S": 2.26, "Rh–S": 2.36, "Bi–S": 2.63}, "neighbours": {"Bi": "7 S (3 at 2.63 to 2.67 and 4 at 3.14 to 3.19 Å) [1 more S at 3.62 Å]", "Ga": "4 S (1 at 2.26, 2 at 2.30 and 1 at 2.33 Å) [GaS₄, with angles of 92, 106, 118 and 121°]", "Rh1 and Rh2": "6 S at 2.36 to 2.44 Å [RhS₆ octahedron, angles 80 to 101°]", "S1": "1 Rh at 2.40 Å and 2 Bi at 2.63 Å", "S2": "2 Ga at 2.30 Å and 1 Rh at 2.44 Å", "S3": "1 Ga at 2.33 Å and 3 Rh (1 at 2.37 and 2 at 2.38 Å)", "S4": "3 Rh (1 at 2.36 and 2 at 2.41 Å) and 2 Bi at 3.19 Å", "S5": "1 Ga at 2.26 Å and 2 Rh at 2.39 Å", "S6": "2 Rh at 2.41 Å (99° apart) and 3 Bi (1 at 2.67 and 2 at 3.14 Å)"}, "shortest_distances_of_other_pairs_Å": {"Ga–Rh": 3.35, "Rh–Rh": 3.57, "Bi–Bi": 3.67, "Ga–Ga": 3.67, "Bi–Rh": 3.78}, "lowest_mixture_of_other_formulas": [{"formula": "Rh2S3", "space_group": "Pbcn", "share_of_atoms": 0.375, "formation_energy_eV_per_atom": -0.626, "structure_is_from": "the Materials Project"}, {"formula": "BiGa2S4", "space_group": "P4/nnc", "share_of_atoms": 0.35, "formation_energy_eV_per_atom": -0.716, "structure_is_from": "the Materials Project"}, {"formula": "RhS2", "space_group": "Pnma", "share_of_atoms": 0.15, "formation_energy_eV_per_atom": -0.568, "structure_is_by_analogy": true}, {"formula": "Bi2S3", "space_group": "Pnma", "share_of_atoms": 0.125, "formation_energy_eV_per_atom": -0.427, "structure_is_from": "the Materials Project"}], "energy_above_that_mixture_meV_per_atom": 3}, "structure": {"cell": {"a": 10.569, "b": 3.668, "c": 11.506, "beta": 116.11}, "sites": [["Bi", "2e", 0.097, 0.25, 0.3704], ["Ga", "2e", 0.6622, 0.25, 0.9172], ["Rh", "2e", 0.2508, 0.25, 0.7552], ["Rh", "2e", 0.4568, 0.25, 0.3543], ["S", "2e", 0.0492, 0.25, 0.7996], ["S", "2e", 0.2504, 0.25, 0.1447], ["S", "2e", 0.457, 0.25, 0.7223], ["S", "2e", 0.6343, 0.25, 0.5693], ["S", "2e", 0.6398, 0.25, 0.1034], ["S", "2e", 0.8554, 0.25, 0.3921]], "relaxed_in": "r²SCAN", "before_relaxation": {"source": "a calculated one from the Open Quantum Materials Database", "space_group": "P2_1/m", "cell": {"a": 10.564, "b": 3.69, "c": 11.571, "beta": 116.45}, "sites": [["Bi", "2e", 0.1013, 0.25, 0.3743], ["Ga", "2e", 0.6665, 0.25, 0.9202], ["Rh", "2e", 0.2512, 0.25, 0.7545], ["Rh", "2e", 0.4547, 0.25, 0.353], ["S", "2e", 0.0482, 0.25, 0.7972], ["S", "2e", 0.2461, 0.25, 0.1435], ["S", "2e", 0.4596, 0.25, 0.7232], ["S", "2e", 0.6342, 0.25, 0.5686], ["S", "2e", 0.6381, 0.25, 0.1043], ["S", "2e", 0.8559, 0.25, 0.3923]]}}, "notes_on_the_results": {"notes": ["Through its 7 S, Bi shares faces with 2 Bi, edges with 2 Bi and 4 Rh, and corners with 6 Rh. Through its 4 S, Ga shares edges with 2 Rh, and corners with 2 Ga (Ga–S–Ga 106°) and 3 Rh. Through its 6 S, Rh1 shares edges with 3 Bi and 2 Rh, and corners with 2 Bi, 3 Ga and 2 Rh (Rh–S–Rh 126°). Through its 6 S, Rh2 shares edges with 1 Bi, 2 Ga and 4 Rh, and corners with 4 Bi and 2 Rh (Rh–S–Rh 126°).", "The strongest bonds, judged by their lengths, form layers, but the longer bonds between those, of which the shortest is Bi–S at 3.14 Å, add up to enough for the network to count as three-dimensional. They wouldn't if all were about 0.1 Å longer, so calling it three-dimensional says little about how firmly the layers hold.", "The formation energy is relative to rhombohedral Bi, α-Ga, fcc Rh and orthorhombic S₈.", "No moments survive from a start with parallel spins.", "The band gap is indirect, from the zone-boundary point k = (0.5, 0, 0) to a point near k = (0.17, 0.31, −0.17). The least direct gap lies at a point near k = (0.31, 0.01, −0.55). Here k is in the reciprocal axes of the conventional cell.", "Spin–orbit coupling narrows the gap in r²SCAN little, if at all. In our tests on such compounds of Pb, Bi or Po, that gap was typically 20 to 30% narrower than HSE06's, which may itself be too wide."]}, "run_times": {"relaxation_and_ground_state": ["The learned potential PET-MAD, first guess at the structure, which DFT may not use (20 atoms): 13 s on 4 vCPUs (AMD EPYC).", "r²SCAN single point (20 atoms, 32 k-points, spin-polarised): 13 s on 16 vCPUs (AMD EPYC).", "r²SCAN single point (20 atoms, 40 k-points): 16 s on 4 vCPUs (AMD EPYC).", "r²SCAN relaxation, 2 runs (20 atoms): 17 s (32 k-points, 8 steps) and 19 s (100 k-points, 2 steps) on 16 vCPUs (AMD EPYC).", "r²SCAN single point with band energies, 3 runs (20 atoms, 70 k-points): from 9 s (bands at 17 k-points) to 24 s (bands at 110 k-points) on 16 vCPUs (AMD EPYC), summing to 52 s.", "r²SCAN+SOC single point with band energies (20 atoms, 40 k-points, bands at 16 k-points): 25 s on 16 vCPUs (AMD EPYC).", "Together these used 36 vCPU-minutes."]}}